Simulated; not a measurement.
{"formula": "AsO2", "space_group": "Pnma", "property": "quasiparticle band gap", "method": {"name": "G₀W₀ from r²SCAN, without phonons or spin–orbit coupling, but for the values that name the coupling", "program": "our DFT code", "known_error": "In our tests on 25 oxides such as SnO₂, CaO and LaAlO₃, G₀W₀ from r²SCAN missed 12 measured band gaps by 0.4 eV on average, either way, and lay 0.3 above 13 edges of absorption."}, "notes": ["For the gap with spin–orbit coupling, each band edge is moved as the coupling moves it in r²SCAN.", "Excitons absorb light below this gap: by some tens of meV in a covalent semiconductor, by up to several tenths of an eV in an oxide, and by 1 to 4 eV where molecular ions or separate groups, such as NO₂⁻ or VO₄³⁻, hold them.", "Our DFT code gives the quasiparticle levels, and our own scripts extrapolate them in plane waves and k-points and interpolate them onto a denser mesh of k-points.", "Coordinates of k are in the reciprocal axes of the conventional cell."], "caution": "The crystal's structure or ground state is in some doubt; see the notes after the results.", "structure": {"cell": {"a": 8.458, "b": 5.242, "c": 7.251}, "sites": [["As", "4c", 0.0722, 0.25, 0.1731], ["As", "4c", 0.2665, 0.25, 0.8044], ["O", "4c", 0.2495, 0.25, 0.0555], ["O", "4c", 0.4069, 0.25, 0.4434], ["O", "8d", 0.0846, 0.5045, 0.321]], "relaxed_in": "r²SCAN+rVV10", "starting_structure": "a measured one from the Crystallography Open Database"}, "values": {"band_gap_eV": 6.72, "gap_type": "indirect", "valence_top_at": "zone-boundary point k = (0, 0.5, 0.5)", "conduction_bottom_at": "zone-boundary point k = (0.5, 0, 0)", "least_direct_gap_eV": 6.93, "least_direct_gap_at": "zone-boundary point k = (0.5, 0, 0)", "numerical_error_eV": 0.07, "quasiparticle_weight_at_valence_top": 0.79, "quasiparticle_weight_at_conduction_bottom": 0.82, "gap_between_the_same_states_in_r²SCAN_eV": 4.51, "gap_between_the_same_states_with_bare_exchange_eV": 13.6, "band_gap_with_spin_orbit_eV": 6.72, "least_direct_gap_with_spin_orbit_eV": 6.92}, "ground_state": {"method": "r²SCAN+rVV10", "program": "our DFT code", "energy_above_hull_meV_per_atom": 0, "band_gap_eV": 4.49, "magnetic_order": "none"}, "notes_on_the_results": {"notes": ["G₀W₀ starts from r²SCAN without rVV10, whose gap on this structure is 4.51 eV.", "On 24 k-points, with the screening and the empty bands cut off at 100 eV, G₀W₀'s gap is an unconverged 6.63 eV. Extrapolating the mesh, from 12 and 24 points, changes that by −0.02 eV. Extrapolating the basis, by runs with harder PAW files and cutoffs of up to 260 eV on a coarser mesh, and by a remainder that is fitted to higher cutoffs in small cells, changes it by +0.11 eV. An edge lies between the mesh's points, where the correction is interpolated. The numerical error is about ±0.07 eV, mostly from the basis.", "Spin–orbit coupling changes r²SCAN's gap by under 0.02 eV.", "The remaining notes are on the crystal's structure and ground state.", "Only estimates put some other structures of this formula higher, so one may still be lower. They rest partly on a stored DFT result in ABINIT's r²SCAN, shifted by a fit to the scale of our DFT code's r²SCAN+rVV10, and partly on structures that a learned potential relaxed, and DFT didn't."]}, "run_times": {"this_property": ["Our DFT code, G₀W₀@r²SCAN quasiparticle energies with their ground state, 3 runs (24 atoms): from 16 s (12 k-points, 838 bands, 100 eV screening cutoff) to 56 s (2 k-points, 3,168 bands, 260 eV screening cutoff) on 16 vCPUs (AMD EPYC), summing to 99 s.", "Our DFT code, G₀W₀@r²SCAN quasiparticle energies with their ground state, 3 runs (24 atoms, 2 k-points): from 12 s (838 bands, 100 eV screening cutoff) to 38 s (1,655 bands, 165 eV screening cutoff) on 4 vCPUs (AMD EPYC), summing to 68 s.", "Our DFT code, r²SCAN+rVV10 single point with band energies, 2 runs (24 atoms, 36 k-points): 10 s (bands at 2 k-points) and 13 s (bands at 10 k-points) on 4 vCPUs (AMD EPYC).", "Our DFT code, r²SCAN single point, 2 runs (24 atoms): 12 s (36 k-points) and 29 s (120 k-points) on 4 vCPUs (AMD EPYC).", "Our DFT code, r²SCAN single point with band energies, 3 runs (24 atoms, 36 k-points): from 8 s (bands at 27 k-points) to 12 s (bands at 66 k-points) on 16 vCPUs (AMD EPYC), summing to 31 s.", "Our DFT code, r²SCAN+SOC single point with band energies (24 atoms, 36 k-points, with a search for the band edges over many further k-points): 18 s on 16 vCPUs (AMD EPYC).", "Our DFT code, r²SCAN single point with band energies (24 atoms, 36 k-points, bands at 2 k-points): 16 s on 4 vCPUs (Intel Xeon).", "Together these used 49 vCPU-minutes."]}}